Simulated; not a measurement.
{"formula": "CaMgSi", "space_group": "F-43m", "property": "spin–orbit splittings at the band edges", "method": {"name": "r²SCAN with spin–orbit coupling", "program": "dft", "known_error": "In our tests on 11 semiconductors with no atom heavier than tellurium, r²SCAN's split-off energies were typically 5% under the measured ones (in Carrier and Wei, arXiv:cond-mat/0403409), while its gaps are usually too narrow, and its spin splittings have had only one test against measurement (Sakano et al., arXiv:1205.3005)."}, "notes": ["The bands, and so the gap, were made self-consistent with spin–orbit coupling, with no atom moved.", "Coordinates of k are in the reciprocal axes of the conventional cell."], "values": {"r²SCAN_gap_without_the_coupling_eV": 0.9, "r²SCAN_gap_with_the_coupling_eV": 0.9, "valence_top_at": "near k = (0.23, 0.23, 0)", "conduction_bottom_at": "X", "valence_spin_splitting_meV": 1, "conduction_spin_splitting_meV": 0, "conduction_spin_splitting_coefficient_α_eV_Å": "under 0.05"}, "measured": ["Measured on CaMgSi (Pnma): band gap 0.26 eV (photoemission)."], "structure": {"cell": {"a": 6.736}, "sites": [["Ca", "4a", 0, 0, 0], ["Mg", "4b", 0.5, 0.5, 0.5], ["Si", "4c", 0.25, 0.25, 0.25]], "relaxed_in": "r²SCAN", "starting_structure": "a calculated one from the Open Quantum Materials Database"}, "ground_state": {"method": "r²SCAN", "program": "dft", "energy_above_hull_meV_per_atom": 91, "magnetic_order": "none"}, "notes_on_the_results": {"notes": ["Without the coupling, neither edge is a threefold level that lies clear of the other bands, so no split-off energy is given.", "Spins at the valence edge: the band's two branches lie within 1 meV of each other. The edge is a valley away from the k-points at which time reversal makes them meet, so it has no linear coefficient.", "Spins at the conduction edge: the band's two branches lie within 1 meV of each other. Near X they have no splitting that is linear in k, or one with a coefficient under 0.05 eV Å. The fit gives about 0.015, which is too small to be resolved here.", "The remaining notes are on the crystal's structure and ground state.", "The crystal lies 91 meV per atom above another structure of this formula, a measured one (COD 4000954) in space group Pnma.", "At its size, the gap in r²SCAN is typically 20 to 40% too narrow, by our tests, and can be under half the real one."]}, "run_times": {"this_property": ["r²SCAN+SOC single point with band energies (3 atoms, 6×6×6 k-mesh, with a search for the band edges over many further k-points): 13 s on 4 vCPUs (Intel Xeon)."]}}